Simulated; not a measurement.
{"formula": "TaFe2", "space_group": "P6_3/mmc", "property": "relaxed structure and ground state", "method": {"name": "r²SCAN+rVV10", "program": "dft", "spin_orbit_shift_from": {"band gap": "r²SCAN+rVV10+SOC", "formation energy": "r²SCAN+rVV10+SOC"}, "in_general": "The crystal is relaxed with density functional theory in a plane-wave PAW code, using r²SCAN+rVV10, with spin. That is r²SCAN, a meta-GGA functional, with the nonlocal rVV10 term for dispersion forces. DFT starts from a learned potential's guess (PET-MAD or PET-OMat) where that lies near the starting structure, and from the starting structure too where the guess goes far. A few collinear magnetic orders are tried wherever a moment survives, and the relaxation keeps the starting symmetry unless such an order lowers it. All this is at 0 K, for perfectly ordered crystals, without zero-point energy, spin–orbit coupling or a Hubbard U.", "caveats": ["In our tests, without rVV10, r²SCAN made most magnetic metals' net moments too large, a few by over half. A weak moment can be several times too large, and even a large one may not be real.", "r²SCAN puts the magnetic metals Cr, Fe and Co too low in energy beside many of their compounds, so one that has been made can seem unstable, most of all where that element is among its competing phases. In our tests, the formation energies of CoSb, Co₂P, Zr₂Co, HfCo₂, FeGe, FeSi and Cr₃Si lay about 0.1 to 0.2 eV per atom above measured ones, but those of Pt's alloys with Cr or Fe (CrPt₃, FePt, FePt₃ and Fe₃Pt) lay about as far below."]}, "notes": ["r²SCAN puts the magnetic metals Cr, Fe and Co too low in energy beside many of their compounds, so one that has been made can seem unstable, most of all where that element is among its competing phases. In our tests, the formation energies of CoSb, Co₂P, Zr₂Co, HfCo₂, FeGe, FeSi and Cr₃Si lay about 0.1 to 0.2 eV per atom above measured ones, but those of Pt's alloys with Cr or Fe (CrPt₃, FePt, FePt₃ and Fe₃Pt) lay about as far below.", "In our tests, without rVV10, r²SCAN made most magnetic metals' net moments too large, a few by over half. A weak moment can be several times too large, and even a large one may not be real."], "structure": {"cell": {"a": 4.846, "c": 7.88}, "sites": [["Ta", "4f", "1/3", "2/3", 0.058], ["Fe", "2a", 0, 0, 0], ["Fe", "6h", 0.8307, 0.6614, 0.25]], "relaxed_in": "r²SCAN+rVV10", "starting_structure": "a calculated one from the Materials Project", "before_relaxation": {"space_group": "P6_3/mmc", "cell": {"a": 4.865, "c": 7.906}, "sites": [["Ta", "4f", "1/3", "2/3", 0.0577], ["Fe", "2a", 0, 0, 0], ["Fe", "6h", 0.8307, 0.6614, 0.25]]}}, "values": {"volume_Å3_per_atom": 13.36, "density_g_per_cm3": 12.13, "formation_energy_eV_per_atom": -0.09, "cohesive_energy_eV_per_atom": 6.15, "band_gap_eV": 0.0, "formation_energy_with_spin_orbit_eV_per_atom": -0.095, "band_gap_with_spin_orbit_eV": 0.0, "magnetic_order": "ferromagnetic", "net_spin_moment_μB_per_formula_unit": 4.26, "largest_atomic_spin_moment_μB": 2.52}, "notes_on_the_results": {"notes": ["Relaxed TaFe₂: space group P6_3/mmc, 12 atoms in the primitive cell, 13.36 Å³ per atom, 12.13 g/cm³", "Neighbours: Ta has 12 Fe (3 at 2.79, 3 at 2.84 and 6 at 2.86 Å) and 4 Ta (3 at 2.94 and 1 at 3.03 Å). Fe1 has 6 Fe at 2.43 Å and 6 Ta at 2.84 Å [icosahedron]. Fe2 has 6 Fe (2 at 2.38, 2 at 2.43 and 2 at 2.46 Å) and 6 Ta (2 at 2.79 and 4 at 2.86 Å) [icosahedron].", "Formation energy: −0.090 eV per atom, from bcc Ta (space group Im-3m) and ferromagnetic bcc Fe (space group Im-3m).", "Cohesive energy: 6.15 eV per atom, from free atoms. The elements' own are Ta 8.34, Fe 4.92. The calculated values leave out spin–orbit coupling, which lowers the cohesive energy of this crystal by 0.18 eV per atom, to 5.97. That estimate combines the change in its formation energy with those in the elements' own cohesive energies.", "Magnetism: ferromagnetic, with a net moment of 4.26 μB per formula unit (μ₀M = 1.240 T). The moments within atomic spheres, whose radii are about 0.4 of each atom's shortest bond and so grow with it, are Ta −0.26, Fe1 2.52, Fe2 2.42 μB. The opposed moments on Ta are too small to count in the order's name, and over 0.5 μB they would make it ferrimagnetic.", "This is the lowest state found from ten collinear starts. On the structure relaxed from parallel spins, rougher runs with fewer k-points give the states these energies in meV per Fe, by the share of pairs that are opposed: parallel, 0; none of Fe2–Fe2 at 2.38 Å and half of Fe1–Fe2 at 2.43 Å, +47; 2/3 of Fe2–Fe2 at 2.38 Å and none of Fe1–Fe2 at 2.43 Å, +48. With each relaxed and with the full k-points, the best other state lies 39 meV per Fe higher. The list leaves out further states, from +64 up.", "Band gap (r²SCAN+rVV10): none, so it is a metal. The density of states at the Fermi level, averaged over about 0.1 eV, is 0.87 per eV per atom. Its spin polarisation is 33%, in favour of the majority spin.", "In r²SCAN+rVV10 it is a metal with spin–orbit coupling and without it. The coupling raises the density of states at the Fermi level by 0.01 per eV per atom, to 0.88.", "Spin moments in μB with the coupling (and without it, on the same k-mesh), given without their signs, and started from the ground state's own along c: Ta 0.26 (0.26), Fe 2.40 to 2.52 (2.41 to 2.53), net 4.24 (4.26) per formula unit. Orbital moments aren't counted.", "In r²SCAN+rVV10 the coupling lowers the formation energy by 0.005 eV per atom, to −0.095."]}, "run_times": {"this_calculation": ["r²SCAN+rVV10 single point, 4 runs (12 atoms): from 7 s (75 k-points, spin-polarised) to 13 s (320 k-points, spin-polarised, light settings) on 4 vCPUs (AMD EPYC), summing to 37 s.", "r²SCAN+rVV10 single point, 9 runs (spin-polarised): from 7 s (12 atoms, 320 k-points, light settings) to 30 s (12 atoms, 700 k-points) on 16 vCPUs, summing to 2.8 min.", "r²SCAN+rVV10 relaxation, 3 runs (spin-polarised): from 28 s (12 atoms, 320 k-points, 7 steps) to 37 s (12 atoms, 320 k-points, 6 steps) on 16 vCPUs, summing to 97 s.", "r²SCAN+rVV10 single point with band energies (12 atoms, 700 k-points, bands at 138 k-points, spin-polarised): 27 s on 16 vCPUs (AMD EPYC).", "r²SCAN+rVV10 single point with density of states (12 atoms, 144 k-points, 1,152-point k-mesh for the density of states, spin-polarised): 11 s on 16 vCPUs (AMD EPYC).", "r²SCAN+rVV10+SOC single point with density of states (12 atoms, 144 k-points, 1,152-point k-mesh for the density of states): 4.8 min on 16 vCPUs (Intel Xeon).", "Together these used 2.6 vCPU-hours."]}}